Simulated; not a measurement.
{"formula": "Ni2Zn", "space_group": "C2/m", "property": "magnetic ground state among collinear orders", "method": {"name": "r²SCAN", "program": "dft", "known_error": "On metals of V to Ni other than oxides and halides in our tests, it told rightly whether a magnet has a net moment or is an antiferromagnet in 82 of 96, made strong magnets' net moments 14% too large on average, and gave moments to 13 of 22 that have no magnetic order. Its competing phases and elements may have used any of our builds. Put on one zero, their energies agreed within 0.13 meV per atom in nine of ten, but about one magnetic run in fifty ended in another state."}, "notes": ["The moments are spins alone, and a site's is that within a sphere whose radius is about 0.4 of its atom's shortest bond.", "A label such as Ni1 counts that element's sites, in the structure's order.", "Moments that are too large can reverse the polarisation's sign, as they do in iron.", "In our tests r²SCAN made most magnetic metals' net moments too large, a few by over half. A weak moment can be several times too large, and even a large one may not be real."], "caution": "Some of these results are doubtful; see the notes after them.", "values": {"magnetic_order": "ferromagnetic", "kind_of_order_is_decided_in_this_method": true, "net_moment_μB_per_formula_unit": 0.55, "magnetisation_T": 0.19, "site_moments_μB": {"Ni1": 0.16, "Ni2": 0.48}, "spin_polarisation_at_fermi_level_percent": -38, "list_of_orders": [{"order": "parallel spins", "energy_meV_per_magnetic_atom": 0}, {"order": "spins opposed in none of the Ni2–Ni2 pairs at 2.44 Å, none at 2.54 Å and all at 6.13 Å (0.5 μB on only half of the Ni)", "energy_meV_per_magnetic_atom": 6.6}, {"order": "spins opposed in none of the Ni2–Ni2 pairs at 2.44 Å, all at 2.54 Å and none at 6.13 Å", "energy_meV_per_magnetic_atom": 11.1}, {"order": "spins opposed in none of the Ni2–Ni2 pairs at 2.44 Å, all at 2.54 Å and all at 6.13 Å (0.2 μB on only half of the Ni)", "energy_meV_per_magnetic_atom": 21}, {"order": "spins opposed in all of the Ni2–Ni2 pairs at 2.44 Å, none at 2.54 Å and none at 6.13 Å (0.2 μB on only half of the Ni)", "energy_meV_per_magnetic_atom": 21}]}, "structure": {"cell": {"a": 12.796, "b": 2.564, "c": 4.268, "beta": 106.55}, "sites": [["Ni", "4i", 0.0844, 0, 0.2615], ["Ni", "4i", 0.2504, 0, 0.7433], ["Zn", "4i", 0.4145, 0, 0.2348]], "relaxed_in": "r²SCAN", "starting_structure": "a calculated one from the Alexandria database"}, "ground_state": {"method": "r²SCAN", "program": "dft", "energy_above_hull_meV_per_atom": 38}, "notes_on_the_results": {"notes": ["By their coarse meshes of k-points, the list's energies can be several meV off.", "The polarisation is averaged over about 0.1 eV, and is negative since it favours the minority spin.", "Another structure of this formula, one built by analogy with a form of Pd₂Zn, in space group Pnma, lies 9 meV per atom below the crystal.", "DFT often gives a metal weak moments that the real one lacks, so this one's may not be real.", "This is the lowest state found from 14 collinear starts. The list's distances and energies, per magnetic atom, are from rougher runs with fewer k-points, on the structure relaxed from parallel spins. With the two compared states relaxed and with the full k-points, the best other state lies 5.7 meV per magnetic atom higher. The list leaves out the state without moments, which lies at +21. The atoms that count as magnetic here are half of the Ni."]}}